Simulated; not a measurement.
{"formula": "C6H11Cl13N2Zn6", "space_group": "C2", "property": "band gap under pressure", "method": {"name": "r²SCAN+rVV10, from cells of slightly less and more volume with the shape and atoms relaxed, at 0 K", "program": "dft", "known_error": "In our tests of r²SCAN on nine mostly stiff crystals without moments, the gap's dE/d ln V was on average 1.0 eV from the measured one and its dE/dP 7 meV per GPa, though a soft crystal's error per GPa can be many times that."}, "notes": ["The remaining notes are on the crystal's structure and ground state.", "The gap in r²SCAN+rVV10 is typically 20 to 30% too narrow, by our tests."], "caution": "Some of these results are doubtful; see the notes after them.", "structure": {"cell": {"a": 16.569, "b": 9.128, "c": 17.616, "beta": 108.12}, "sites": [["N", "4c", 0.0259, 0.0023, 0.2517], ["N", "4c", 0.0389, 0.209, 0.7528], ["H", "4c", -0.0025, 0.7467, 0.1682], ["H", "4c", 0.0182, 0.0676, 0.6508], ["H", "4c", 0.0564, 0.7384, 0.7597], ["H", "4c", 0.0487, 0.0167, 0.1382], ["H", "4c", 0.0306, 0.3971, 0.683], ["H", "4c", 0.0356, 0.2809, 0.8678], ["H", "4c", 0.036, 0.631, 0.252], ["H", "4c", 0.0713, 0.851, 0.3423], ["H", "4c", 0.1058, 0.4046, 0.7801], ["H", "4c", 0.1251, 0.8559, 0.2703], ["H", "4c", 0.1284, 0.2984, 0.7049], ["Zn", "4c", 0.1112, 0.4706, 0.5314], ["Zn", "4c", 0.115, 0.6504, 0.0399], ["Zn", "4c", 0.2128, 0.3299, 0.1501], ["Zn", "4c", 0.1997, 0.7933, 0.6439], ["Zn", "4c", 0.2236, 0.99, 0.0294], ["Zn", "4c", 0.2232, 0.1298, 0.5266], ["C", "4c", 0.0117, 0.0893, 0.7089], ["C", "4c", 0.0224, 0.0675, 0.1804], ["C", "4c", 0.0061, 0.7365, 0.2319], ["C", "4c", 0.0184, 0.1975, 0.8224], ["C", "4c", 0.0625, 0.858, 0.2784], ["C", "4c", 0.0784, 0.3354, 0.7283], ["Cl", "2a", 0, 0.8042, 0], ["Cl", "2b", 0, 0.3084, 0.5], ["Cl", "4c", 0.0911, 0.4755, 0.1205], ["Cl", "4c", 0.0773, 0.6501, 0.6043], ["Cl", "4c", 0.1319, 0.949, 0.5219], ["Cl", "4c", 0.1371, 0.175, 0.0324], ["Cl", "4c", 0.1347, 0.5463, 0.9303], ["Cl", "4c", 0.1364, 0.5668, 0.4229], ["Cl", "4c", 0.1898, 0.2021, 0.3963], ["Cl", "4c", 0.1829, 0.9202, 0.8991], ["Cl", "4c", 0.2223, 0.7954, 0.1117], ["Cl", "4c", 0.2214, 0.3315, 0.6039], ["Cl", "4c", 0.2483, 0.134, 0.231], ["Cl", "4c", 0.223, 0.99, 0.7242]], "relaxed_in": "r²SCAN+rVV10", "starting_structure": "a measured one from the Crystallography Open Database"}, "values": {"gap_slope_with_pressure_meV_per_GPa": -38.4, "gap_slope_with_log_volume_eV": 0.49, "least_direct_gap_slope_with_log_volume_eV": 0.49, "hydrostatic_bulk_modulus_GPa": 12.8}, "ground_state": {"method": "r²SCAN+rVV10", "program": "dft", "energy_above_hull_meV_per_atom": 89, "band_gap_eV": 4.4, "magnetic_order": "none"}, "notes_on_the_results": {"notes": ["With 2% less and more volume (steps of 0.02 in ln V), and the shape and atoms relaxed, the pressure changes by +0.28 and −0.24 GPa, which is a bulk modulus of 12.8 GPa. Each 1% of volume changes a by 0.44%, b by 0.15% and c by 0.44%, and the angles too.", "The r²SCAN+rVV10 gap changes by −10 meV when squeezed and by +10 meV when stretched, so dE/d ln V is 0.49 eV and dE/dP is −38.4 meV per GPa.", "The gap stays direct, so the least direct gap has nearly the same slope.", "A slope of under 1 eV in the volume is within the method's error, so even its sign is unsure."]}, "run_times": {"this_property": ["r²SCAN+rVV10 relaxation in a fixed cell, 9 runs (76 atoms, 32 k-points): from 59 s (1 step) to 7.1 min (9 steps) on 16 vCPUs, summing to 33 min.", "r²SCAN+rVV10 single point with band energies, 3 runs (76 atoms, 15 k-points, bands at 31 k-points): 1.7 to 2.3 min each on 16 vCPUs (Intel Xeon), summing to 5.8 min.", "Together these used 10 vCPU-hours."]}}